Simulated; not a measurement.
{"formula": "Li2BaSiO4", "space_group": "P6_3cm", "property": "relaxed structure and formation energy", "method": {"name": "r²SCAN", "program": "dft", "known_error": "On oxides and halides in our tests, it missed measured formation enthalpies by 0.07 eV per atom and volumes by 1% on average. Its competing phases and elements may have used one too. Put on one zero, their energies agreed within 0.13 meV per atom in nine of ten, but about one magnetic run in fifty ended in another state."}, "notes": ["The hull is built from a list of measured and predicted phases of these elements, in the same method. Most of those were relaxed by a learned potential and then loosely by DFT, which in a few left the potential's cell as it was.", "A label such as Li1 counts that element's sites, in the structure's order.", "The formation energy is relative to bcc Li, bcc Ba, diamond Si and O₂ molecules.", "Our list of phases has no other structure of this formula, so none was compared.", "The gap in r²SCAN is typically 20 to 30% too narrow, by our tests."], "values": {"formation_energy_eV_per_atom": -2.868, "energy_above_hull_meV_per_atom": 0, "cohesive_energy_eV_per_atom": 5.52, "band_gap_eV": 5.32, "gap_is_direct": true, "least_direct_gap_eV": 5.32, "density_g_per_cm3": 4.03, "volume_Å3_per_atom": 12.53, "magnetic_order": "none", "dimensions_of_bonding": 3, "is_polar": true, "nearest_neighbours_Å": {"Si–O": 1.63, "Li–O": 1.87, "Ba–O": 2.63}, "neighbours": {"Li1 and Li2": "4 O at 1.87 to 2.19 Å [LiO₄, with angles of 80 to 125°]", "Ba": "9 O (4 at 2.63 to 2.70 and 5 at 3.02 to 3.24 Å) and 5 Li at 3.22 to 3.38 Å [2 more O at 3.66 Å]", "Si1 and Si2": "4 O at 1.63 to 1.67 Å [SiO₄ tetrahedron]", "O1": "1 Si at 1.67 Å and 6 Li (3 at 2.17 and 3 at 2.19 Å)", "O2": "1 Si at 1.63 Å and 3 Ba at 2.63 Å", "O3": "1 Si at 1.64 Å, 2 Li at 1.95 and 1.99 Å and 3 Ba (2 at 3.02 and 1 at 3.11 Å)", "O4": "1 Si at 1.64 Å, 2 Li at 1.87 and 1.91 Å and 2 Ba at 2.70 and 3.24 Å"}, "shortest_distances_of_other_pairs_Å": {"Li–Li": 2.49, "Li–Si": 2.56, "Ba–Si": 3.55}, "lowest_mixture_of_other_formulas": [{"formula": "Li4SiO4", "space_group": "P-1", "share_of_atoms": 0.562, "formation_energy_eV_per_atom": -2.551, "structure_is_from": "the Materials Project"}, {"formula": "Ba2SiO4", "space_group": "Pnma", "share_of_atoms": 0.438, "formation_energy_eV_per_atom": -3.263, "structure_is_from": "the Materials Project"}], "energy_above_that_mixture_meV_per_atom": -5}, "measured": ["Measured at 298 K: a = 8.100 Å and c = 10.601 Å (Kim et al., Acta Crystallographica C, 2009; COD 2017068). The relaxed volume is 0.2% smaller. In the measured cell, the relaxed fractional coordinates put every atom within 0.27 Å of its measured place. One Li atom's nearest neighbours in the measured crystal include O at 1.88 Å, and in the relaxed one those two lie 2.17 Å apart, while another O has come from 1.99 to 1.87 Å.", "Measured: volume 12.55 Å³/atom (298 K, diffraction)."], "structure": {"cell": {"a": 8.101, "c": 10.581}, "sites": [["Li", "6c", 0.2262, 0, 0], ["Li", "6c", 0.2671, 0, 0.3615], ["Ba", "6c", 0.4265, 0, 0.6486], ["Si", "2a", 0, 0, 0.2327], ["Si", "4b", "1/3", "2/3", 0.4022], ["O", "2a", 0, 0, 0.391], ["O", "4b", "1/3", "2/3", 0.2481], ["O", "6c", 0.1926, 0, 0.1859], ["O", "12d", 0.2241, 0.4462, 0.9529]], "relaxed_in": "r²SCAN", "before_relaxation": {"source": "a measured one from the Crystallography Open Database", "space_group": "P6_3cm", "cell": {"a": 8.1, "c": 10.601}, "sites": [["Li", "6c", 0.1944, 0, 0], ["Li", "6c", 0.2471, 0, 0.3748], ["Ba", "6c", 0.4286, 0, 0.6556], ["Si", "2a", 0, 0, 0.239], ["Si", "4b", "1/3", "2/3", 0.4061], ["O", "2a", 0, 0, 0.4023], ["O", "4b", "1/3", "2/3", 0.2555], ["O", "6c", 0.1934, 0, 0.1921], ["O", "12d", 0.2226, 0.4486, 0.9605]]}}, "notes_on_the_results": {"notes": ["DFT reaches this structure both by itself and after a learned potential has taken the relaxation's first steps. No distortion of lower symmetry was looked for, except any that an order of spins or orbitals brings, so the crystal may be unstable against one.", "Through its 4 O, Li1 shares a face with 1 Ba, edges with 2 Li and 2 Ba, and corners with 4 Li (Li–O–Li 94 to 156°) and 4 Si. Through its 4 O, Li2 shares edges with 2 Li, 1 Ba and 1 Si, and corners with 4 Li (Li–O–Li 118 to 156°), 5 Ba and 2 Si. Through its 9 O, Ba shares faces with 1 Li and 4 Ba, edges with 3 Li and 3 Si, and corners with 5 Li, 2 Ba and 3 Si. Through its 4 O, Si1 shares edges with 3 Li and 3 Ba, and corners with 6 Li and 3 Ba. Through its 4 O, Si2 shares edges with 3 Ba, and corners with 6 Li and 3 Ba.", "The relaxed crystal is itself among the listed phases, one from the Materials Project, and the Materials Project or the COD lists a sample in its space group.", "No moments survive from a start with parallel spins.", "The band gap is direct, at Γ."]}, "run_times": {"relaxation_and_ground_state": ["The learned potential PET-MAD, first guess at the structure, which DFT may not use (48 atoms): 13 s on 4 vCPUs (Intel Xeon).", "r²SCAN single point, 3 runs (48 atoms): from 20 s to 28 s (both of those: 3×3×3 k-mesh, spin-polarised) on 16 vCPUs (AMD EPYC), summing to 73 s.", "r²SCAN relaxation, 2 runs (48 atoms): 17 s (3×3×3 k-mesh, 5 steps) and 20 s (18 k-points, 6 steps) on 16 vCPUs (AMD EPYC).", "r²SCAN single point with band energies (48 atoms, 3×3×3 k-mesh, bands at 30 k-points): 33 s on 16 vCPUs (AMD EPYC).", "r²SCAN single point with band energies (48 atoms, 3×3×3 k-mesh, bands at 3 k-points): 43 s on 4 vCPUs (AMD EPYC).", "Together these used 42 vCPU-minutes."]}}